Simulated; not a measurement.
{"formula": "Y4C2BiSb", "space_group": "P-6m2", "property": "optical response and colour of a metal", "method": {"name": "r²SCAN", "program": "dft", "known_error": "In our tests on 21 metals, its reflectance near 633 nm missed the measured one by 4 percentage points in the median, but by 19 to 28 in copper, TiN and AuAl₂, and in an earlier test by 38 in VN."}, "notes": ["The spectrum is that of independent particles, without local fields or spin–orbit coupling. The free electrons' damping isn't calculated, but taken as 0.1 eV. The transitions between bands are smeared by 0.1 eV, and their lifetimes, which would smooth peaks and dips, are left out.", "The lowest plasmon is taken as the first energy at which ε₁ rises through zero with an ε₂ under 2, or under 5 if that zero is sharp. The strongest peak of energy loss can lie far higher. Over 8 eV ε₁ often grazes zero, so the plasmon can be many eV wide, and another zero could have counted. Its energy hasn't been tested against measurement."], "values": {"unscreened_plasma_energy_of_free_electrons_eV": 4.21, "least_unscreened_plasma_energy_over_polarisations_eV": 0.66, "polarisation_of_plasmon_and_onset": "across c", "lowest_plasmon_eV": 15.48, "interband_onset_eV": null, "reflectance_percent": {"450 nm": 48, "550 nm": 51, "633 nm": 49, "650 nm": 49}, "permittivity_at_633_nm": {"ε1": 2.1, "ε2": 13}, "interband_ε2": {"0.5 eV": 23, "0.75 eV": 22, "1 eV": 14, "1.25 eV": 12, "1.5 eV": 13, "2 eV": 13, "3 eV": 7.1, "5 eV": 8.1}, "colour_CIELAB": {"L*": 77, "a*": -2, "b*": 4, "C*": 4}, "sunlight_absorbed_by_an_opaque_piece_percent": 47, "daylight_through_a_10_nm_film_percent": 32, "width_of_hyperbolic_range_eV": 0.17, "absorption_of_a_small_sphere_in_water_um2_per_um3": {"400 to 700 nm": 24, "700 to 1350 nm": 6.0}, "mean_interband_ε2_from_800_to_2500_nm": 16}, "structure": {"cell": {"a": 3.696, "c": 15.194}, "sites": [["Y", "2g", 0, 0, 0.3426], ["Y", "2h", "1/3", "2/3", 0.1684], ["C", "2i", "2/3", "1/3", 0.2535], ["Bi", "1a", 0, 0, 0], ["Sb", "1d", "1/3", "2/3", 0.5]], "relaxed_in": "r²SCAN", "starting_structure": "a calculated one from the Open Quantum Materials Database"}, "ground_state": {"method": "r²SCAN", "program": "dft", "energy_above_hull_meV_per_atom": 94, "magnetic_order": "none"}, "notes_on_the_results": {"notes": ["A reflectance is a flat surface's at normal incidence, and the colour is that of its mirror reflection in daylight. They and ε are means over polarisations. The film is free-standing, and the sunlight is AM1.5G. The sphere is far smaller than the wavelength, and a value for a range is a mean over photon energy.", "The crystal is so anisotropic that the film is calculated from the whole tensor of ε, and not from its mean. The film's value is the daylight that passes through flat grains which are much wider than the wavelength, averaged over all their orientations, for unpolarised light that falls face on. A single crystal 10 nm thick would pass 30 to 35%, depending on its orientation. A film whose grains are far smaller than its thickness would pass 32%, by Bruggeman's effective medium. We haven't tested either model of the grains against a measured film, and grains of a size between them can give a value outside both.", "The free electrons' plasma energy is 4.21 eV (5.1 across c and 0.7 along c). The plasmon is given for light polarised across c, where the crystal conducts best. That polarisation's ε₁ first rises through zero at 3.33 eV, but with an ε₂ of 4.1 that is too damped to count as a plasmon. With such a loss a zero counts only if its width is under a fifth of its energy, and this one's width is 1.20 eV. The lowest zero that is sharp, or has little loss, is the plasmon at 15.48 eV.", "Up to 8 eV, the mean ε₂ of the transitions between bands has a local peak of 10 at 4.6 eV. For light polarised across c, the ε₂ of the transitions between bands is already over 1 at 0.3 eV, the lowest energy that is looked at, so no onset is given. A clear window, in which it stays under 1 just above the plasmon, is looked for only where the plasmon lies under 5 eV.", "At 633 nm, by axis, ε is −3.9 + 14i across c and 14 + 9.7i along c. Depending on the polarisation, it reflects 54% across c and 39% along c, a contrast of 15 points.", "Between 0.5 and 5 eV, a small sphere of it in water absorbs with its most prominent peak at 3.16 eV, where its cross-section for each volume is 45 μm² per μm³ and ε is −1.2 + 4.6i for the polarisation that absorbs most. By 5 eV that cross-section has risen further, to 58. The sphere's plasmon needs ε₁ near −3.5 and a small ε₂.", "From 0.50 eV to 0.67 eV the crystal is hyperbolic: ε₁ is negative for one polarisation and positive for another, and in both larger in size than ε₂. The loss matters least at 0.61 eV, where ε is −49 + 34i across c and 12 + 8.2i along c. Its lower end is set by the positive ε₁, and just beyond it ε is 9.8 + 9.8i along c. Its upper end is set by the negative ε₁, and just beyond it ε is −36 + 36i across c."]}, "run_times": {"this_property": ["r²SCAN single point with independent-particle optics (8 atoms, 432 k-points, 113 bands, k·p interpolation between the k-points): 90 s on 4 vCPUs (AMD EPYC)."]}}